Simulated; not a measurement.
{"material": "amorphous Sb₅₈Te₄₂", "family": "selector and phase-change alloys", "design": {"base": "Te", "second": "Sb", "second_percent": 58, "third": null, "third_percent": 0, "fourth": null, "fourth_percent": 0}, "nominal_atomic_percent": {"Sb": 58.0, "Te": 42.0}, "method": "One cell of this glass, which learned potentials quenched from the melt and DFT then relaxed. One cell's values scatter about the glass's. The melts were cooled under a load, which was chosen to bring six trial glasses near their measured densities. So fast a quench leaves more disorder than a real glass has, and the composition may really crystallise or unmix. The cells were relaxed in r²SCAN+rVV10 at one k-point, without spin, first by VASP and then more tightly by our DFT code, which moved this cell's atoms by up to 0.10 Å. The density, the neighbours, the spectrum and HSE06's levels are our DFT code's, of the cells as it left them. The moduli, the formation energy and any dielectric constant are VASP's, of the cells as VASP had left them. A cell counts as relaxed if no force is over 0.15 eV/Å. A learned potential proposes how the ions follow a strain or a field, and directions in which it slides are pinned. That can leave one cell's modulus a fifth too high. The moduli are Voigt's averages, an upper bound. Neighbours are counted within 0.4 Å of the sum of their covalent radii but not across four-membered rings, and their means are over the atoms. The mean bond length averages each kind of bond's median. The formation energy is from the elements' crystals and molecules, whose runs had their own cutoff and k-meshes, with no correction. The electrons' responses are plain r²SCAN's. The spectrum is our DFT code's, of independent electrons on a 2×2×2 mesh, with the empty bands raised by HSE06's shift. Tauc's line is fitted where α is 100,000 to 400,000 per cm. The index is at 1550 nm, from that spectrum alone. The index leaves out the defects' absorption, below the Tauc gap or under 0.25 eV in r²SCAN. A nearly gapless cell's index can be a fifth from the others'. In plain r²SCAN this cell's gap is 0.28 eV at Γ, but 0.02 eV on the spectrum's mesh, so a gap at Γ overstates its band gap.", "check_against_measurements": {"summary": "Against measurements on chalcogenide films and glasses, this method's mean error, and its root-mean-square error in a change, were: density 3% low and 4% (32 cases, and 1 with no value); Young's modulus 14% low and 20% (32 cases); index 7% high and 11% (18 cases); dielectric constant κ 4% high and 24% (8 cases, and 2 with no value); Tauc gap 22% low and 29% (27 cases). Over amorphous materials of all sorts, they were 1% high and 2% for 50 bond lengths, and 1% high and 13% for 53 coordination numbers. Between like materials the Tauc gap did no better than predicting no change. There were too few cases to judge dielectric constant κ. No formation energy or thermal conductivity was compared. The check didn't have our DFT code's relaxation, spectra and levels, so the errors with those are untested.", "properties": {"density": {"bar": "met", "least_change_taken_as_resolved": "10%"}, "Young's modulus": {"bar": "missed, with an error in a change of 20%, against a bar of 13% and 44% for predicting no change", "least_change_taken_as_resolved": "22%"}, "refractive index": {"bar": "missed, with an error in a change of 11%, against a bar of 3.5% and 22% for predicting no change", "least_change_taken_as_resolved": "13%"}, "mean bond length": {"bar": "missed, with an error in a change of 2.7% among films, against a bar of 2% and 22% for predicting no change", "least_change_taken_as_resolved": "4%"}, "mean coordination number": {"bar": "missed, with an error in a change of 13% (15% among films), against a bar of 10% and 69% for predicting no change", "least_change_taken_as_resolved": "17%"}}, "failed": {"Tauc gap, between like materials": "an error in a change of 29%, against a bar of 9% and 24% for predicting no change"}}, "atoms_in_the_cell": {"Sb": 58, "Te": 42}, "density_g_per_cm3": 5.968, "youngs_modulus_gpa": null, "mean_coordination": 2.84, "mean_bond_length_angstrom": 2.897, "formation_energy_ev_per_atom": 0.038, "refractive_index": 5.237, "tauc_gap_ev": 0.496, "bulk_modulus_gpa": null, "shear_modulus_gpa": null, "hse06_gap_between_levels_at_gamma_ev": 0.376, "failures": ["It gave no response to a field. As VASP had left it, its gap in r²SCAN is under 0.25 eV, which is too narrow for a finite field."], "structure_from_the_learned_potential": {"cubic_cell_side_angstrom": 14.864, "positions_angstrom": {"Sb": [[6.289, 4.216, 4.487], [2.911, 7.093, 9.432], [8.603, 7.243, 13.109], [10.736, 10.813, 13.858], [13.768, 12.279, 4.481], [8.776, 4.329, 9.583], [9.592, 10.926, 3.634], [10.17, 1.363, 0.93], [3.162, 14.241, 13.003], [3.563, 10.825, 0.557], [13.601, 8.498, 4.223], [14.127, 11.634, 7.401], [7.511, 13.698, 10.857], [11.07, 6.493, 0.714], [2.086, 2.084, 8.651], [1.265, 13.927, 4.181], [2.483, 12.624, 7.102], [4.122, 7.755, 2.797], [12.062, 4.678, 5.669], [12.704, 2.641, 12.765], [3.325, 3.318, 10.998], [6.722, 6.362, 10.954], [10.391, 3.664, 14.061], [12.914, 12.299, 10.102], [2.958, 10.09, 5.698], [11.64, 10.327, 6.758], [10.544, 13.431, 2.676], [3.813, 6.759, 13.638], [12.71, 4.382, 1.795], [14.828, 1.422, 10.527], [14.679, 4.514, 14.538], [7.627, 14.784, 3.824], [6.889, 2.256, 8.412], [14.229, 5.627, 3.886], [7.106, 5.322, 0.641], [10.35, 8.914, 10.219], [14.65, 0.494, 2.104], [14.666, 8.651, 0.346], [10.582, 7.123, 5.697], [5.857, 1.258, 10.932], [11.67, 14.141, 5.243], [0.537, 9.084, 6.898], [1.711, 3.394, 4.72], [8.718, 14.75, 13.786], [10.955, 13.485, 12.461], [0.398, 1.107, 5.991], [4.596, 14.788, 3.967], [10.952, 1.153, 10.472], [13.016, 1.591, 4.242], [8.516, 9.976, 12.221], [13.914, 4.26, 10.021], [14.861, 11.661, 13.471], [8.382, 5.987, 7.191], [10.323, 3.472, 3.667], [6.526, 13.344, 0.668], [3.485, 11.331, 9.595], [5.444, 6.503, 6.125], [4.646, 8.352, 11.385]], "Te": [[5.398, 11.776, 13.423], [11.97, 8.937, 1.883], [5.054, 12.005, 2.871], [10.58, 6.075, 11.401], [8.988, 5.992, 3.114], [1.748, 1.87, 13.1], [12.303, 7.818, 7.949], [2.718, 6.687, 5.14], [7.526, 2.349, 1.58], [1.282, 6.491, 1.371], [12.803, 9.86, 11.888], [10.166, 11.527, 8.846], [7.885, 8.242, 8.746], [1.807, 13.074, 0.547], [3.655, 14.649, 9.958], [4.979, 0.814, 14.644], [0.582, 4.568, 7.693], [13.272, 6.757, 13.406], [5.533, 4.496, 13.126], [4.707, 4.934, 2.23], [12.876, 0.075, 14.051], [8.357, 10.66, 1.111], [8.533, 2.359, 12.227], [4.566, 9.24, 7.883], [12.96, 0.11, 8.586], [1.781, 2.557, 2.023], [6.358, 11.754, 9.224], [8.885, 0.033, 8.653], [0.937, 9.165, 9.694], [0.723, 13.017, 11.136], [8.801, 1.86, 5.593], [11.227, 3.26, 8.501], [1.487, 5.447, 11.541], [12.975, 12.491, 1.599], [5.018, 4.735, 8.818], [1.877, 9.509, 13.085], [5.902, 8.15, 0.172], [0.942, 9.868, 3.045], [6.471, 8.38, 4.201], [4.995, 13.765, 6.569], [7.961, 12.388, 5.412], [4.338, 2.513, 5.693]]}}, "structure_relaxed_by_dft": {"cubic_cell_side_angstrom": 15.119, "positions_angstrom": {"Sb": [[6.434, 4.331, 4.504], [3.069, 7.358, 9.618], [8.765, 7.321, 13.31], [10.986, 11.03, 14.091], [14.038, 12.494, 4.608], [8.922, 4.208, 9.919], [9.719, 11.377, 3.452], [10.183, 1.53, 0.937], [3.079, 14.495, 13.142], [3.62, 11.066, 0.6], [13.657, 8.678, 4.081], [14.295, 11.622, 7.491], [7.569, 13.947, 11.11], [11.469, 6.511, 0.496], [2.124, 2.382, 8.816], [1.277, 14.112, 4.292], [2.521, 13.007, 7.349], [4.284, 7.945, 2.839], [12.221, 4.694, 5.725], [13.005, 2.629, 13.289], [3.523, 3.499, 11.167], [6.819, 6.489, 11.179], [10.5, 3.687, 14.161], [13.129, 12.387, 10.181], [2.95, 10.539, 5.908], [11.811, 10.337, 6.831], [10.941, 13.768, 2.544], [4.077, 7.151, 13.948], [12.925, 4.512, 1.961], [15.052, 1.895, 10.722], [14.993, 4.356, 15.06], [7.736, 0.051, 3.869], [6.951, 2.303, 8.639], [14.347, 5.853, 3.998], [7.294, 5.302, 0.743], [10.571, 9.058, 10.461], [14.953, 0.328, 2.153], [15.118, 8.532, 0.429], [10.609, 7.021, 6.013], [5.91, 1.25, 11.136], [11.922, 14.413, 5.2], [0.601, 9.175, 6.933], [1.842, 3.356, 4.68], [8.914, 14.938, 14.045], [11.128, 13.649, 12.703], [0.439, 1.153, 6.005], [4.735, 0.073, 4.119], [11.222, 0.935, 10.386], [13.352, 1.589, 4.21], [8.74, 10.075, 12.483], [14.468, 4.766, 10.362], [15.05, 11.835, 13.738], [8.455, 5.907, 7.559], [10.451, 3.455, 3.75], [6.481, 13.729, 0.611], [3.685, 11.748, 9.76], [5.575, 6.649, 6.175], [4.871, 8.576, 11.559]], "Te": [[5.33, 12.157, 13.624], [11.985, 8.965, 1.785], [5.059, 12.381, 2.776], [10.738, 6.224, 11.587], [9.087, 5.913, 3.171], [1.585, 1.921, 13.063], [12.46, 7.869, 8.025], [2.916, 6.881, 5.221], [7.5, 2.443, 1.502], [1.491, 6.397, 1.426], [12.947, 9.866, 12.202], [10.355, 11.575, 8.924], [7.983, 8.255, 9.0], [1.748, 13.186, 0.526], [3.653, 14.95, 10.212], [4.916, 0.941, 14.613], [0.682, 4.736, 7.895], [13.638, 6.484, 13.69], [5.509, 4.714, 13.44], [4.84, 5.094, 2.292], [12.973, 0.008, 14.383], [8.412, 11.247, 0.962], [8.74, 2.236, 12.433], [4.613, 9.556, 7.953], [13.091, 14.846, 8.619], [1.879, 2.339, 2.044], [6.467, 12.04, 9.357], [8.977, 15.065, 8.911], [0.925, 9.188, 9.751], [0.595, 13.228, 11.421], [8.783, 1.992, 5.701], [11.326, 3.266, 8.77], [1.707, 5.674, 11.775], [13.249, 12.404, 1.74], [5.142, 4.738, 9.021], [1.785, 9.627, 13.504], [6.128, 8.46, 0.303], [0.871, 9.883, 2.996], [6.604, 8.535, 4.311], [5.063, 14.01, 6.64], [8.116, 12.74, 5.313], [4.421, 2.613, 5.724]]}}, "structure_as_vasp_had_left_it": {"cubic_cell_side_angstrom": 15.123, "positions_angstrom": {"Sb": [[6.438, 4.331, 4.501], [3.05, 7.348, 9.615], [8.764, 7.31, 13.31], [10.962, 11.036, 14.107], [13.995, 12.506, 4.595], [8.937, 4.223, 9.913], [9.728, 11.357, 3.474], [10.204, 1.534, 0.938], [3.089, 14.49, 13.165], [3.628, 11.06, 0.618], [13.677, 8.675, 4.105], [14.305, 11.641, 7.467], [7.57, 13.952, 11.133], [11.464, 6.559, 0.488], [2.142, 2.374, 8.808], [1.252, 14.108, 4.31], [2.522, 13.014, 7.354], [4.237, 7.926, 2.824], [12.253, 4.681, 5.725], [13.0, 2.655, 13.259], [3.53, 3.5, 11.175], [6.813, 6.466, 11.169], [10.502, 3.712, 14.175], [13.133, 12.383, 10.172], [2.975, 10.545, 5.903], [11.824, 10.318, 6.831], [10.891, 13.779, 2.532], [4.062, 7.117, 13.944], [12.891, 4.532, 1.953], [15.082, 1.858, 10.723], [14.958, 4.333, 15.041], [7.734, 0.046, 3.878], [6.963, 2.299, 8.647], [14.379, 5.843, 3.972], [7.297, 5.319, 0.746], [10.572, 9.056, 10.461], [14.976, 0.312, 2.122], [0.001, 8.541, 0.446], [10.644, 7.02, 6.015], [5.909, 1.258, 11.156], [11.892, 14.457, 5.183], [0.612, 9.186, 6.92], [1.847, 3.361, 4.677], [8.922, 14.961, 14.042], [11.149, 13.67, 12.718], [0.407, 1.169, 6.001], [4.729, 0.07, 4.131], [11.224, 0.942, 10.394], [13.351, 1.604, 4.157], [8.72, 10.07, 12.475], [14.462, 4.729, 10.355], [15.054, 11.82, 13.75], [8.466, 5.913, 7.54], [10.454, 3.46, 3.754], [6.514, 13.719, 0.62], [3.672, 11.749, 9.78], [5.58, 6.669, 6.17], [4.862, 8.563, 11.559]], "Te": [[5.339, 12.147, 13.635], [12.013, 9.006, 1.794], [5.077, 12.401, 2.793], [10.75, 6.217, 11.591], [9.09, 5.93, 3.172], [1.604, 1.927, 13.084], [12.487, 7.858, 8.05], [2.902, 6.877, 5.229], [7.517, 2.438, 1.521], [1.489, 6.385, 1.424], [12.945, 9.878, 12.232], [10.36, 11.575, 8.924], [7.993, 8.259, 8.996], [1.757, 13.184, 0.543], [3.651, 14.953, 10.226], [4.942, 0.927, 14.637], [0.689, 4.734, 7.888], [13.652, 6.512, 13.695], [5.533, 4.696, 13.429], [4.83, 5.072, 2.282], [12.998, 0.038, 14.397], [8.399, 11.192, 0.992], [8.752, 2.267, 12.426], [4.622, 9.556, 7.971], [13.08, 14.843, 8.612], [1.899, 2.339, 2.039], [6.463, 12.037, 9.377], [8.968, 15.072, 8.918], [0.924, 9.209, 9.749], [0.592, 13.229, 11.436], [8.766, 2.0, 5.715], [11.337, 3.263, 8.75], [1.692, 5.67, 11.779], [13.226, 12.477, 1.681], [5.148, 4.751, 9.027], [1.812, 9.62, 13.526], [6.116, 8.44, 0.295], [0.875, 9.909, 3.018], [6.579, 8.546, 4.281], [5.077, 14.017, 6.661], [8.124, 12.735, 5.336], [4.428, 2.623, 5.745]]}}, "notes_on_the_results": {"why_null": "Values of youngs_modulus_gpa, bulk_modulus_gpa and shear_modulus_gpa that aren't known to be sound are left out."}, "run_times": ["melt and quench on a learned NEP in LAMMPS, and an anneal on PET-MAD-S 1.6, 6 runs (100 atoms): 1,549 to 1,706 s each on 4 vCPUs (AMD EPYC).", "r²SCAN+rVV10 relaxation in our DFT code, 6 runs (100 atoms): 66 to 270 s each on 8 vCPUs (AMD EPYC).", "r²SCAN optical spectrum and HSE06 levels in our DFT code, 6 runs (100 atoms): 136 to 208 s each on 16 vCPUs (AMD EPYC, Intel Xeon)."]}